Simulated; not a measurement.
{"material": "amorphous SiO₂/largely crystalline HfO₂ with an oxide layer of 75% Mo and 25% In", "family": "dipole layers between amorphous silica and largely crystalline hafnia", "design": {"dopant": "Mo", "codopant": "In", "share": 25}, "added_cations_1e14_per_cm2": {"In": 1.81, "Mo": 5.44}, "method": "Learned potentials made this structure. NEP89 quenched the two films, and PET-MAD relaxed them, and then, with every mass set to 25 u, melted the middle of the stack at 5000 K, held it at 3200 K for 4.5 ps, cooled it to 1400 K in 9 ps and then to 100 K, and relaxed it. r²SCAN at 500 eV (PAW, Γ point, dipole correction) then relaxed it for up to 12 steps, towards 0.12 eV/Å. Atoms tagged 0 stayed where the potentials put them, and those tagged 2 moved as one body. The undoped stacks' and crystalline oxides' values were calculated beforehand in the DFT code, with the same PAW files. A threshold shift is the vacuum step of a blank, which is the same stack with a layer of HfO₂, less this stack's.", "check_against_measurements": "This method missed its check: for six elements, differences between mean shifts were 0.32 V off, where 0.25 was allowed and predicting no change gives 0.44. That supports a large change's direction, and not its size. The other quantities are unchecked. No measured shift was compared for In. No measured shift was compared for Mo.", "limits": "There is no silicon channel, gate metal or fixed charge, and the layer was put at the interface by hand. The potentials have no explicit long-range electrostatics. PET-MAD's energies favour large dipoles more than r²SCAN's do, so it probably exaggerates differences between layers. The slab's free faces can set its gap. The melt's height is fixed by an assumed volume for each oxide, which the added thickness mostly repeats.", "note": "This is one small glass. Its step scatters from glass to glass by 0.6 to 1.2 V, depending on the layer, so only the mean of many is a prediction. A state's shares are as the DFT code divides it among the atoms, and another division would give other shares.", "zero_of_the_shifts": "The blank only adds HfO₂ to HfO₂, which should shift nothing, yet its vacuum step lies 0.26 ± 0.05 V from that of the stack with no layer, for an unknown cause. So the zero of these shifts is unsure by about that much, and those from the blank were mostly more negative than the measured ones.", "threshold_shift_of_all_cells_V": {"mean": -0.289, "standard_error": 0.073, "cells": 125, "mean_from_the_stack_with_no_layer": -0.028}, "r2SCAN": {"vacuum_step_hafnia_less_silica_eV": -1.01, "slab_gap_eV": 2.103, "highest_filled_state_shares": {"Si": 0.0, "O": 0.95, "Hf": 0.05, "In": 0.0, "Mo": 0.0}, "lowest_empty_state_shares": {"Si": 0.0, "O": 0.35, "Hf": 0.02, "In": 0.02, "Mo": 0.6}, "threshold_shift_V": -0.923, "largest_force_left_eV_per_angstrom": 0.116, "dopants": {"In": {"effective_coordination_number": 5.38, "oxygen_bond_angstrom": 2.131, "share_of_its_oxygens_on_Si": 0.09, "share_of_its_oxygens_on_Hf": 0.82}, "Mo": {"effective_coordination_number": 4.06, "oxygen_bond_angstrom": 1.792, "share_of_its_oxygens_on_Si": 0.12, "share_of_its_oxygens_on_Hf": 0.5}}, "Si_O_Si_bridges": 45, "oxygens_on_one_Si": 6, "O_O_bonds": 0}, "structure_from_the_learned_potentials": {"cell_angstrom": [10.5, 10.5, 30.0], "elements": "Si O O O O Si Si O O O Si O Si O O Si Si O Si Si O O O O O O O Si O O Si O O O O O O O Si O Si Si O O Si O Si O O O O Si O O O O Si O O O Si O O Si O O Si O O Si Si Si O Hf Hf O O O O O O O O Hf O Hf O O O O O Hf O Hf O Hf O O O O O Hf Hf O O Hf Hf O O O O O Hf Hf O O O O Hf Hf O O O O Hf Hf O O O O Hf Hf O O Hf Hf O Hf Hf O O O Hf O In O Mo Mo Mo O Mo O O O O Mo O O O O O O O O O O O Mo O O O In O", "tags": "00000101101101110010101010110010110000110110010101101101111000011010010022122212111111222121212112212111221211122211112212211211122222211221221111111111111111111111111111111", "positions_angstrom": [[2.89, 8.423, 5.592], [7.888, 6.806, 5.94], [8.286, 2.009, 6.918], [9.665, 8.575, 5.444], [4.387, 8.602, 5.016], [9.408, 1.324, 12.314], [6.776, 9.222, 8.473], [4.144, 3.286, 9.628], [0.529, 4.838, 12.802], [8.072, 8.752, 7.609], [0.222, 9.378, 11.885], [8.354, 6.936, 10.266], [1.938, 3.24, 6.659], [7.306, 0.018, 9.297], [6.158, 8.263, 14.79], [9.05, 5.572, 9.73], [1.843, 8.073, 8.133], [3.144, 2.26, 6.179], [8.24, 7.462, 11.795], [1.388, 6.0, 6.133], [6.298, 2.163, 10.359], [4.971, 0.527, 5.426], [1.687, 8.761, 12.152], [1.742, 9.541, 5.234], [0.069, 5.518, 10.261], [8.966, 5.626, 8.128], [8.252, 4.349, 10.532], [0.857, 4.174, 14.234], [0.643, 9.047, 7.592], [0.4, 2.81, 6.354], [0.436, 1.036, 9.885], [2.182, 4.626, 5.896], [4.18, 8.064, 11.484], [9.171, 2.351, 13.473], [7.006, 9.18, 5.181], [5.868, 2.868, 5.871], [1.496, 6.551, 7.665], [10.315, 5.756, 5.836], [2.615, 7.826, 11.202], [6.023, 8.267, 9.551], [8.16, 8.385, 6.015], [6.813, 0.673, 10.707], [7.987, 0.696, 11.793], [10.125, 0.452, 5.964], [8.85, 5.644, 6.504], [2.022, 1.453, 9.842], [0.329, 9.528, 6.054], [2.226, 8.177, 9.668], [4.987, 1.571, 7.93], [10.153, 1.939, 10.991], [2.277, 6.29, 11.49], [9.874, 1.693, 6.936], [0.21, 9.994, 10.368], [5.547, 10.291, 11.208], [2.157, 7.042, 5.156], [6.85, 8.226, 12.007], [5.602, 8.672, 11.073], [1.965, 3.806, 10.883], [9.59, 8.243, 12.134], [5.635, 9.435, 7.346], [4.702, 1.822, 6.338], [6.578, 3.609, 8.232], [3.113, 8.473, 7.209], [1.191, 5.114, 11.358], [10.348, 0.098, 12.877], [1.97, 3.516, 8.244], [2.557, 2.989, 9.65], [10.328, 1.296, 8.42], [8.047, 4.34, 6.04], [5.504, 2.67, 9.034], [7.188, 3.207, 6.762], [5.518, 9.542, 5.733], [3.486, 2.165, 23.156], [10.485, 0.694, 24.549], [9.19, 0.019, 17.616], [6.981, 2.164, 23.161], [5.23, 4.652, 24.926], [5.236, 7.093, 24.977], [5.143, 8.878, 21.226], [5.237, 9.901, 24.922], [1.449, 8.646, 21.108], [3.478, 7.648, 19.562], [8.753, 8.895, 21.377], [3.761, 10.408, 20.841], [1.802, 0.747, 20.732], [10.465, 5.03, 20.939], [10.482, 4.692, 22.969], [10.48, 7.416, 23.164], [10.49, 9.943, 22.965], [7.386, 4.434, 16.227], [1.738, 9.898, 24.92], [5.441, 7.315, 19.634], [3.482, 4.693, 22.97], [3.774, 4.566, 20.666], [10.483, 2.167, 23.163], [6.993, 4.86, 20.908], [1.496, 8.504, 18.248], [3.483, 7.413, 23.166], [8.731, 4.652, 24.924], [10.022, 5.742, 17.211], [6.987, 7.412, 23.158], [1.517, 2.482, 19.589], [8.313, 3.003, 15.197], [3.247, 8.677, 16.229], [1.737, 1.84, 24.972], [3.486, 0.694, 24.547], [6.229, 4.714, 17.772], [8.729, 7.096, 24.984], [6.896, 8.756, 19.39], [5.386, 0.9, 20.749], [3.502, 10.114, 18.806], [3.489, 9.938, 22.966], [6.984, 5.946, 24.553], [8.732, 3.282, 23.451], [8.67, 3.535, 21.361], [5.423, 6.159, 21.234], [0.029, 6.64, 19.602], [6.954, 3.616, 13.438], [6.982, 0.696, 24.552], [8.733, 8.532, 23.449], [8.71, 0.937, 21.145], [1.731, 4.648, 24.925], [8.737, 9.905, 24.917], [5.688, 7.302, 17.356], [7.01, 10.222, 20.777], [1.732, 8.529, 23.448], [6.772, 1.67, 15.65], [5.349, 10.276, 16.651], [8.689, 6.025, 21.195], [5.231, 1.845, 24.979], [5.232, 3.284, 23.451], [5.236, 8.53, 23.45], [1.727, 7.09, 24.978], [6.984, 9.942, 22.968], [10.478, 5.944, 24.554], [8.704, 2.385, 19.68], [1.572, 3.497, 21.329], [1.734, 3.282, 23.449], [3.48, 5.944, 24.556], [10.304, 3.74, 19.422], [8.731, 1.845, 24.978], [6.984, 4.69, 22.97], [10.356, 10.255, 20.798], [7.738, 0.787, 18.788], [8.643, 7.55, 19.69], [4.969, 3.196, 16.975], [2.572, 9.825, 17.253], [5.008, 1.7, 15.99], [6.26, 8.726, 16.396], [7.143, 6.112, 19.124], [1.718, 7.455, 19.708], [9.378, 1.677, 16.385], [4.675, 5.336, 18.985], [3.356, 3.033, 19.474], [8.105, 6.107, 12.739], [7.181, 4.655, 12.065], [7.134, 3.582, 19.156], [1.566, 2.732, 14.177], [10.074, 4.06, 15.23], [0.775, 10.362, 16.744], [1.316, 3.212, 17.418], [9.765, 9.264, 19.103], [1.728, 5.228, 15.215], [8.022, 9.129, 16.687], [2.05, 5.909, 18.036], [4.435, 2.058, 14.46], [2.014, 5.876, 20.768], [1.023, 5.017, 16.947], [3.048, 0.993, 16.496], [5.351, 3.572, 21.379], [5.668, 5.168, 11.556], [0.985, 1.759, 15.845], [10.354, 1.192, 19.114]]}, "structure_after_r2SCAN": {"cell_angstrom": [10.5, 10.5, 30.0], "elements": "Si O O O O Si Si O O O Si O Si O O Si Si O Si Si O O O O O O O Si O O Si O O O O O O O Si O Si Si O O Si O Si O O O O Si O O O O Si O O O Si O O Si O O Si O O Si Si Si O Hf Hf O O O O O O O O Hf O Hf O O O O O Hf O Hf O Hf O O O O O Hf Hf O O Hf Hf O O O O O Hf Hf O O O O Hf Hf O O O O Hf Hf O O O O Hf Hf O O Hf Hf O Hf Hf O O O Hf O In O Mo Mo Mo O Mo O O O O Mo O O O O O O O O O O O Mo O O O In O", "tags": "00000101101101110010101010110010110000110110010101101101111000011010010022122212111111222121212112212111221211122211112212211211122222211221221111111111111111111111111111111", "positions_angstrom": [[2.89, 8.423, 5.592], [7.888, 6.806, 5.94], [8.286, 2.009, 6.918], [9.665, 8.575, 5.444], [4.387, 8.602, 5.016], [9.41, 1.44, 12.272], [6.776, 9.222, 8.473], [4.158, 3.318, 9.617], [0.478, 4.972, 12.746], [8.072, 8.752, 7.609], [0.244, 9.494, 11.923], [8.456, 7.023, 10.279], [1.938, 3.24, 6.659], [7.303, 0.032, 9.276], [6.041, 8.467, 14.701], [9.099, 5.635, 9.724], [1.843, 8.073, 8.133], [3.144, 2.26, 6.179], [8.297, 7.548, 11.808], [1.388, 6.0, 6.133], [6.304, 2.182, 10.348], [4.971, 0.527, 5.426], [1.71, 8.86, 12.165], [1.742, 9.541, 5.234], [0.136, 5.58, 10.193], [8.966, 5.626, 8.128], [8.3, 4.427, 10.531], [0.742, 4.34, 14.204], [0.643, 9.047, 7.592], [0.4, 2.81, 6.354], [0.451, 1.092, 9.882], [2.182, 4.626, 5.896], [4.187, 8.135, 11.488], [9.072, 2.522, 13.355], [7.006, 9.18, 5.181], [5.868, 2.868, 5.871], [1.496, 6.551, 7.665], [10.315, 5.756, 5.836], [2.62, 7.905, 11.212], [6.035, 8.277, 9.564], [8.16, 8.385, 6.015], [6.836, 0.699, 10.685], [8.036, 0.724, 11.739], [10.125, 0.452, 5.964], [8.85, 5.644, 6.504], [2.038, 1.498, 9.858], [0.329, 9.528, 6.054], [2.217, 8.212, 9.671], [4.987, 1.571, 7.93], [10.172, 2.035, 10.954], [2.294, 6.371, 11.513], [9.874, 1.693, 6.936], [0.215, 10.066, 10.395], [5.578, 10.325, 11.211], [2.157, 7.042, 5.156], [6.885, 8.273, 12.001], [5.622, 8.708, 11.082], [2.003, 3.88, 10.884], [9.612, 8.363, 12.194], [5.635, 9.435, 7.346], [4.702, 1.822, 6.338], [6.578, 3.609, 8.232], [3.113, 8.473, 7.209], [1.218, 5.194, 11.334], [10.376, 0.247, 12.886], [1.97, 3.516, 8.244], [2.57, 3.032, 9.659], [10.328, 1.296, 8.42], [8.047, 4.34, 6.04], [5.505, 2.676, 9.027], [7.188, 3.207, 6.762], [5.518, 9.542, 5.733], [3.321, 2.331, 23.095], [10.32, 0.86, 24.488], [9.085, 0.162, 17.555], [6.816, 2.33, 23.1], [5.066, 4.818, 24.865], [5.071, 7.259, 24.916], [5.008, 9.037, 21.169], [5.072, 10.067, 24.861], [1.266, 8.809, 21.056], [3.308, 7.751, 19.64], [8.593, 9.047, 21.309], [3.616, 10.542, 20.784], [1.675, 0.885, 20.619], [10.289, 5.167, 20.882], [10.317, 4.858, 22.908], [10.315, 7.582, 23.103], [10.326, 10.109, 22.904], [7.276, 4.503, 16.193], [1.573, 10.064, 24.859], [5.283, 7.487, 19.536], [3.318, 4.859, 22.91], [3.617, 4.746, 20.582], [10.318, 2.333, 23.102], [6.833, 5.016, 20.848], [1.403, 8.619, 18.176], [3.319, 7.579, 23.105], [8.566, 4.818, 24.864], [9.837, 5.901, 17.166], [6.823, 7.578, 23.097], [1.36, 2.643, 19.519], [8.204, 3.116, 15.12], [3.119, 8.836, 16.113], [1.573, 2.006, 24.912], [3.321, 0.86, 24.486], [6.092, 4.834, 17.712], [8.565, 7.262, 24.923], [6.746, 8.924, 19.319], [5.22, 1.054, 20.679], [3.461, 10.146, 18.731], [3.325, 10.104, 22.905], [6.819, 6.112, 24.492], [8.567, 3.448, 23.39], [8.518, 3.687, 21.298], [5.282, 6.329, 21.132], [-0.137, 6.785, 19.55], [6.829, 3.761, 13.391], [6.818, 0.862, 24.491], [8.568, 8.698, 23.388], [8.543, 1.082, 21.062], [1.566, 4.814, 24.864], [8.573, 10.071, 24.856], [5.52, 7.517, 17.277], [6.846, 10.374, 20.732], [1.568, 8.695, 23.388], [6.635, 1.799, 15.485], [5.235, 10.442, 16.565], [8.522, 6.185, 21.127], [5.066, 2.011, 24.918], [5.068, 3.45, 23.39], [5.072, 8.696, 23.389], [1.562, 7.257, 24.918], [6.819, 10.108, 22.907], [10.314, 6.11, 24.493], [8.55, 2.537, 19.61], [1.386, 3.627, 21.264], [1.569, 3.448, 23.388], [3.316, 6.11, 24.495], [10.134, 3.906, 19.344], [8.567, 2.011, 24.917], [6.82, 4.856, 22.909], [10.204, 10.406, 20.739], [7.624, 0.953, 18.668], [8.482, 7.703, 19.618], [4.853, 3.33, 16.848], [2.48, 9.948, 17.2], [4.879, 1.831, 15.88], [6.158, 8.901, 16.316], [6.988, 6.266, 19.028], [1.535, 7.603, 19.665], [9.276, 1.785, 16.265], [4.53, 5.488, 18.889], [3.183, 3.219, 19.386], [8.16, 6.19, 12.748], [7.206, 4.778, 12.039], [6.968, 3.722, 19.107], [1.456, 2.902, 14.155], [9.927, 4.236, 15.15], [0.682, 10.506, 16.736], [1.13, 3.367, 17.358], [9.636, 9.401, 19.046], [1.581, 5.406, 15.194], [7.922, 9.26, 16.614], [1.876, 6.041, 18.011], [4.244, 2.146, 14.365], [1.818, 6.007, 20.716], [0.843, 5.18, 16.909], [2.933, 1.148, 16.478], [5.177, 3.748, 21.311], [5.76, 5.39, 11.452], [0.909, 1.898, 15.811], [10.204, 1.348, 19.053]]}, "run_times": ["melt and quench of 2 cells with the learned potential PET-MAD, 64 runs (173 atoms): 3,303 to 6,552 s each on 4 vCPUs (AMD EPYC).", "r²SCAN relaxation, 128 runs (173 atoms): 122 to 1,024 s each on 16 vCPUs (AMD EPYC, Intel Xeon).", "HSE06 single point, 3 runs (173 atoms): 577 to 1,211 s each on 16 vCPUs (AMD EPYC, Intel Xeon)."]}